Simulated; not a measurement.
{"formula": "Sr2MgPt4In3", "space_group": "P-4m2", "property": "relaxed structure and formation energy", "method": {"name": "r²SCAN", "program": "our DFT code", "known_error": "On alloys and other crystals with few anions or none in our tests, it missed measured formation enthalpies by 0.05 eV per atom and volumes by 1.5% on average. Its competing phases and elements may have used any of our builds. Put on one zero, their energies agreed within 0.13 meV per atom in nine of ten, but about one magnetic run in fifty ended in another state."}, "notes": ["A learned potential took the relaxation's first steps, and DFT finished it. No distortion of lower symmetry was looked for, except any that an order of spins or orbitals brings, so the crystal may be unstable against one.", "The values with spin–orbit coupling rest on a further run, with no atom moved. All the others leave it out. In our tests on six compounds, our DFT code and VASP differed by 0.01 eV per atom on average in the coupling's effect on the formation energy.", "The hull is built from a list of measured and predicted phases of these elements, in the same method. Most of those were relaxed by a learned potential and then loosely by DFT, which in a few left the potential's cell as it was.", "In our tests the cohesive energies of 22 transition metals missed by 0.4 eV per atom on average, and a compound carries its elements' errors in proportion.", "The states at the Fermi level are averaged over about 0.1 eV.", "A label such as Pt1 counts that element's sites, in the structure's order.", "Our list of phases has no other structure of this formula, so none was compared."], "values": {"formation_energy_eV_per_atom": -0.798, "energy_above_hull_meV_per_atom": 57, "cohesive_energy_eV_per_atom": 4.32, "band_gap_eV": 0.0, "states_at_fermi_level_per_eV_per_atom": 0.45, "unenhanced_sommerfeld_coefficient_mJ_per_K2_per_mol_of_atoms": 1.06, "density_g_per_cm3": 9.52, "volume_Å3_per_atom": 23.1, "magnetic_order": "none", "formation_energy_with_spin_orbit_eV_per_atom": -0.762, "band_gap_with_spin_orbit_eV": 0.0, "states_at_fermi_level_with_spin_orbit_per_eV_per_atom": 0.47, "dimensions_of_bonding": 3, "is_polar": false, "nearest_neighbours_Å": {"Pt–In": 2.65, "Mg–Pt": 2.7, "Sr–Pt": 3.45}, "neighbours": {"Sr": "8 Pt (4 at 3.45 and 4 at 3.57 Å), 6 In (4 at 3.49 and 2 at 3.66 Å) and 2 Mg at 3.66 Å", "Mg": "4 Pt at 2.70 Å, 4 In at 3.27 Å and 4 Sr at 3.66 Å [distorted cuboctahedron]", "Pt1 and Pt2": "4 In at 2.68 Å, 4 Pt at 3.27 Å and 4 Sr at 3.45 Å [distorted cuboctahedron]", "Pt3": "3 In (1 at 2.65 and 2 at 2.70 Å), 2 Mg at 2.70 Å and 4 Sr at 3.57 Å", "In1": "4 Pt at 2.70 Å, 4 Mg at 3.27 Å and 4 Sr at 3.66 Å [distorted cuboctahedron]", "In2": "5 Pt (1 at 2.65 and 4 at 2.68 Å) and 4 Sr at 3.49 Å"}, "lowest_mixture_of_other_formulas": [{"formula": "Sr2Pt3In4", "space_group": "P-62m", "share_of_atoms": 0.45, "formation_energy_eV_per_atom": -0.817, "structure_is_from": "the Materials Project"}, {"formula": "Sr3Pt4In4", "space_group": "Immm", "share_of_atoms": 0.275, "formation_energy_eV_per_atom": -0.853, "structure_is_from": "Alexandria"}, {"formula": "MgPt", "space_group": "P4/mmm", "share_of_atoms": 0.2, "formation_energy_eV_per_atom": -0.912, "structure_is_by_analogy": true}, {"formula": "SrPt2", "space_group": "Fd-3m", "share_of_atoms": 0.075, "formation_energy_eV_per_atom": -0.946, "structure_is_from": "the Materials Project"}], "energy_above_that_mixture_meV_per_atom": 57}, "structure": {"cell": {"a": 4.631, "c": 10.77}, "sites": [["Sr", "2g", 0, 0.5, 0.2627], ["Mg", "1a", 0, 0, 0], ["Pt", "1c", 0.5, 0.5, 0.5], ["Pt", "1d", 0, 0, 0.5], ["Pt", "2g", 0, 0.5, 0.8704], ["In", "1b", 0.5, 0.5, 0], ["In", "2g", 0, 0.5, 0.6245]], "relaxed_in": "r²SCAN", "before_relaxation": {"source": "a calculated one from the Alexandria database", "space_group": "P-4m2", "cell": {"a": 4.626, "c": 11.007}, "sites": [["Sr", "2g", 0, 0.5, 0.2618], ["Mg", "1a", 0, 0, 0], ["Pt", "1c", 0.5, 0.5, 0.5], ["Pt", "1d", 0, 0, 0.5], ["Pt", "2g", 0, 0.5, 0.8689], ["In", "1b", 0.5, 0.5, 0], ["In", "2g", 0, 0.5, 0.6268]]}}, "notes_on_the_results": {"notes": ["The formation energy is relative to fcc Sr (ferromagnetic in r²SCAN, unlike the real metal; the moments lower that metal by about 8 meV per Sr atom), hcp Mg, fcc Pt and tetragonal In.", "No lower state came from starting with parallel or opposed spins."]}, "run_times": {"relaxation_and_ground_state": ["The learned potential PET-MAD, first guess at the structure, which DFT may not use (10 atoms): 19 s on 4 vCPUs (Intel Xeon).", "Our DFT code, r²SCAN single point, 7 runs (10 atoms): from 12 s (144 k-points, light settings) to 33 s (384 k-points) on 4 vCPUs (AMD EPYC), summing to 2.4 min.", "Our DFT code, r²SCAN single point, 3 runs (20 atoms, 72 k-points, spin-polarised, light settings): 19 to 29 s each on 16 vCPUs (AMD EPYC), summing to 71 s.", "Our DFT code, r²SCAN relaxation (10 atoms, 192 k-points, 5 steps): 19 s on 16 vCPUs (AMD EPYC).", "Our DFT code, r²SCAN single point with band energies (10 atoms, 196 k-points, bands at 111 k-points): 13 s on 16 vCPUs (AMD EPYC).", "Our DFT code, r²SCAN single point with density of states (10 atoms, 147 k-points, 1,176-point k-mesh for the density of states): 15 s on 16 vCPUs (AMD EPYC).", "Our DFT code, r²SCAN+SOC single point with density of states (10 atoms, 147 k-points, 1,176-point k-mesh for the density of states): 50 s on 16 vCPUs (AMD EPYC).", "Together these used 56 vCPU-minutes."]}}